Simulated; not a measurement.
{"formula": "Ca3MgO4", "space_group": "Cmmm", "property": "point defect", "of": {"defect": "O vacancy", "site": ["O", "4h", 0.2641, 0, 0.5]}, "method": {"name": "r²SCAN supercell at one k-point, searched from several starting structures in PBEsol, corrected for its size, and set against HSE06's band edges", "program": "VASP 6.6.1, with our DFT code for the band edges and the permittivity, and pydefect 0.10.1 for the correction", "known_error": "Seven anion vacancies' levels were 0.6 eV from measured ones on average; formation energies were 0.5 eV off for Schottky and Frenkel pairs, nearly all in halides, and a like calculation of neutral oxygen vacancies was 0.8 eV off."}, "notes": ["The remaining notes are on the crystal's structure and ground state.", "The gap in r²SCAN is typically 20 to 30% too narrow, by our tests."], "caution": "Some of these results are doubtful; see the notes after them.", "values": {"host_band_gap_eV": 5.61, "stable_charges": [2, 1, 0], "further_charges_may_be_stable": true, "transition_levels": [{"charges": "+2/+1", "above_valence_band_eV": 2.5, "below_conduction_band_eV": 3.12}, {"charges": "+1/0", "above_valence_band_eV": 3.87, "below_conduction_band_eV": 1.74}], "formation_energy_with_fermi_level_at_valence_band_top_eV": {"+2": -5.3, "+1": -2.8, "0": 1.07}, "formation_energy_with_fermi_level_in_mid_gap_eV": 0.0, "growth_for_these_energies": {"favours_the_defect": "most", "chemical_potentials_from_elements_at_0_K_eV": {"O": -5.95}, "in_equilibrium_with": ["the phases into which the crystal would decompose, in its place", "elemental Mg", "solid MgO from the Materials Project"]}, "opposite_growth": {"chemical_potentials_from_elements_at_0_K_eV": {"O": -1.1}, "in_equilibrium_with": ["the phases into which the crystal would decompose, in its place", "O₂ gas at 1000 K and 1 bar"], "adds_to_formation_energy_eV": 4.85}, "unpaired_electrons": {"+2": 0, "+1": 1, "0": 0}, "capture_of_a_carrier": {"charge_before": 2, "captures": "electron", "zero_phonon_line_eV": 3.12, "relaxation_energy_eV": 0.92, "mean_phonon_energy_meV": 56, "huang_rhys_factor": 16.5, "classical_barrier_to_nonradiative_capture_eV": 1.3, "emission_peak_if_radiative_eV": 2.19, "emission_width_at_300_K_eV": 0.6}}, "structure": {"cell": {"a": 6.602, "b": 9.329, "c": 3.302}, "sites": [["Ca", "2a", 0, 0, 0], ["Ca", "4f", 0.25, 0.25, 0.5], ["Mg", "2b", 0.5, 0, 0], ["O", "4h", 0.2641, 0, 0.5], ["O", "4i", 0, 0.2577, 0]], "relaxed_in": "r²SCAN", "starting_structure": "a calculated one from the Alexandria database"}, "ground_state": {"method": "r²SCAN", "program": "our DFT code", "energy_above_hull_meV_per_atom": 85, "magnetic_order": "none"}, "notes_on_the_results": {"notes": ["Charges from +2 to 0 were calculated, in a supercell of 72 atoms whose images lie 9.9 Å apart. There, at one mean-value k-point, away from Γ, VASP relaxed seven defect structures with PBEsol, and then, with r²SCAN, the best at each charge that the defect held. A relaxation stops, often at its first step in the second functional, once it is predicted to gain under 4 meV more in the first or 8 meV in the second, and that gain is counted. One that runs out of steps may have up to 50 meV left. The size correction (after Kumagai and Oba) uses a static permittivity of 16.3 to 19.0 by axis. Of two sites it is on the one that is lowest at a charge of +2, by 0.15 eV in PBEsol. Its other charges were started only there, and on another site its levels may differ.", "Aligned by the mean electrostatic potential, HSE06's valence-band top lies 0.76 eV below r²SCAN's, and its conduction-band bottom 0.38 eV above r²SCAN's, whose gap is 4.47 eV with the supercell's settings. Unless it is said below, a deep level stays put while those edges move, so its depth changes by that edge's shift.", "At a charge of +2, its 2 nearest Mg (at first 2.27 Å away) move about 0.3 Å outwards, and its 4 nearest Ca (at first 2.33 to 2.40 Å away) move about 0.15 Å outwards. At a charge of +1, with one unpaired electron and 54% of the atoms' spin on four Ca and one O, its 2 nearest Mg (at first 2.27 Å away) move about 0.2 Å outwards, and its 4 nearest Ca (at first 2.33 to 2.40 Å away) move about 0.05 Å outwards. At a charge of 0, its 2 nearest Mg (at first 2.27 Å away) move about 0.1 Å outwards, and its 4 nearest Ca (at first 2.33 to 2.40 Å away) move by under 0.05 Å on average.", "These energies put the crystal 85 meV per atom above its competing phases of other formulas, so it is taken as level with them, which narrows the chemical potentials' range or fixes them.", "At a charge of +2 the defect can capture an electron from the conduction-band bottom, which frees 3.12 eV. The atoms then move, by 1.5 amu^½ Å in mass-weighted distance, and give 0.92 eV to phonons, so the emission peaks at 2.19 eV. Of that relaxation, 0.48 eV is the correction for the cell's size, mostly for the ions' polarisation beyond it. The motion and its forces are only those within the cell. By the forces that set off that motion, the phonons' mean energy is 56 meV, and so the Huang–Rhys factor is 17. That makes the band 0.54 eV wide at half its height in the cold, and 0.60 eV at 300 K. The two states' parabolas cross 1.3 eV up, which is the classical barrier to capture without light. Any error in HSE06's gap passes into these energies. Stiff modes rule the phonons' mean energy, so the Huang–Rhys factor is a lower bound. In our tests in GaN, this method's emission peaks were 0.15 to 0.9 eV too low.", "No run was made at a negative charge, since the search stops where PBEsol shows no level of the defect's own for more electrons, so such a state isn't ruled out.", "O₂ is taken as no richer than at 1000 K and 1 bar, and all else is at 0 K. With the Fermi level less than 2.80 eV above the valence-band top its energy is below zero, so it would form until it had pushed the Fermi level back. No growth is in equilibrium with so unstable a crystal. Its own atoms' chemical potentials are on average 0.08 eV higher than those that are used, and one element's may be many times that, which would shift the formation energies, but not the levels.", "HSE06 often makes so wide a gap too narrow, by a few tenths of an eV or, in the widest, by over 2 eV, so levels may lie further from one edge or both than is given, and one just inside the true gap may be missed. The edges' error also passes into the formation energies of charged states, and of those with a shallow or localised carrier."]}, "run_times": {"this_property": ["Our DFT code, r²SCAN single point (8 atoms, 96 k-points): 4 s on 4 vCPUs (AMD EPYC).", "Our DFT code, HSE06 single point with band energies (8 atoms, 54 k-points, bands at 1 k-point): 13 s on 16 vCPUs (AMD EPYC).", "Our DFT code, r²SCAN single point with band energies (8 atoms, 225 k-points, bands at 4 k-points): 6 s on 4 vCPUs (AMD EPYC).", "Our DFT code, r²SCAN DFPT Γ-point phonons, permittivity and Born charges with their ground state (8 atoms, 96 k-points, further k-points of its own for the field's response): 14 s on 16 vCPUs (AMD EPYC).", "pydefect, finite-size charge corrections, 9 runs: 2 to 3 s each on 4 vCPUs (AMD EPYC), summing to 19 s.", "Its runs, timed or not, include those on the perfect crystal, and any on an element, but not those behind its hull of competing phases."]}}